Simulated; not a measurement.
{"formula": "Sc6InS3", "space_group": "P2_1/m", "property": "surface energy and work function", "of": {"face": "(1 0 0)", "termination": "In, with Sc at 0.33 Å beneath it as cut"}, "method": {"name": "r²SCAN on a slab", "program": "dft", "known_error": "In our r²SCAN tests on four faces of Fe and Ni, work functions were 0.25 to 1.0 eV too low, and Fe's mean surface energy matched measurement; other magnets' are untested."}, "notes": ["The slab was started in the crystal's magnetic order, and no other was tried at the face.", "The surface stress is rough: in our test on one face of a metal, it went from 0.8 to 1.9 N/m with the mesh and the thickness.", "The cut breaks 15.0 Sc–In (2.97 to 3.18 Å), 15.0 Sc–Sc (3.38 to 3.54 Å) and 5.0 Sc–S (2.52 Å) bonds per nm², for the two new faces together.", "The slab is bare and stoichiometric. A learned potential (PET-OMat) chose its cut and starting positions, from which r²SCAN relaxed it, with its middle held. A reconstruction may have been missed, and no other thickness was tried."], "caution": "The crystal's structure or ground state is in some doubt; see the notes after the results.", "structure": {"cell": {"a": 10.609, "b": 3.551, "c": 11.287, "beta": 103.66}, "sites": [["Sc", "2e", 0.0284, 0.25, 0.1386], ["Sc", "2e", 0.1997, 0.25, 0.7455], ["Sc", "2e", 0.3153, 0.25, 0.2751], ["Sc", "2e", 0.4169, 0.25, 0.594], ["Sc", "2e", 0.6845, 0.25, 0.9668], ["Sc", "2e", 0.8733, 0.25, 0.5413], ["In", "2e", 0.551, 0.25, 0.1765], ["S", "2e", 0.1378, 0.25, 0.9531], ["S", "2e", 0.6458, 0.25, 0.5657], ["S", "2e", 0.9673, 0.25, 0.3497]], "relaxed_in": "r²SCAN", "starting_structure": "a calculated one from the Alexandria database", "slab": {"atoms": 80, "thickness_A": 20.6, "surface_cell": {"a": 3.55, "b": 22.57, "gamma": 90.0}}}, "values": {"surface_energy_J_per_m2": 1.08, "work_function_eV": 3.77, "tensile_surface_stress_averaged_over_directions_N_per_m": 1.0, "outer_atoms_move_out_from_slab_middle_A": {"In": -0.18}}, "ground_state": {"method": "r²SCAN", "program": "dft", "energy_above_hull_meV_per_atom": 94, "magnetic_order": "antiferromagnetic", "kind_of_order_is_decided_in_this_method": false}, "notes_on_the_results": {"notes": ["The remaining notes are on the crystal's structure and ground state.", "The magnetic order is undecided, since the lowest states are too close to rank with confidence. DFT often gives a metal weak moments that the real one lacks, so this one's may not be real."]}, "run_times": {"this_property": ["The learned potential PET-OMat, first guess at the structure, which DFT may not use (40 atoms): 9 s on 4 vCPUs (Intel Xeon).", "The learned potential PET-OMat, screening and relaxations of candidate slabs, 5 runs: from 2.0 min (at most 96 atoms, 1 face) to 3.6 min (at most 144 atoms, 4 faces) on 16 vCPUs, summing to 14 min.", "r²SCAN relaxation in a fixed cell, 5 runs (spin-polarised, cell with vacuum): from 3.6 min (40 atoms, 22 k-points, 5 steps) to 17 min (80 atoms, 22 k-points, 7 steps) on 16 vCPUs, summing to 38 min.", "r²SCAN single point, 8 runs (spin-polarised): from 3.9 min (40 atoms, 336 k-points) to 14 min (80 atoms, 32 k-points, cell with vacuum) on 16 vCPUs, summing to 57 min.", "Together these used 29 vCPU-hours.", "These runs were for 5 cuts of its faces together."]}}